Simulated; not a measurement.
{"step": "Ru(hfac)2(CO)2* → Ru(hfac)2(CO)* + CO*", "covered_by": "CO*, 6 in the cell, or 3.8 a nm²", "abbreviations": {"hfac": "hexafluoroacetylacetonate, C5HO2F6"}, "face": "Ru(0001)", "about": "Part of a network of reactions for the thermal atomic layer deposition of Ru on itself. The slab was cut from the crystal at rev-vdW-DF2's lattice (a = 2.711, c = 4.276 Å), and is 6.4 Å thick, with its lowest 50% of atoms held. In rev-vdW-DF2's tests of this slab with Cl, CO and an adatom, a finer k-mesh than the energies' moved an energy of adsorption by up to 0.01 eV (0.5%), a wider cell (where the site was the same) by 0.01 eV (0.6%), and more held layers by 0.07 eV (3.3%), where the percentages are of those energies' mean size.", "method": "Plane-wave PAW DFT in our DFT code. rev-vdW-DF2 made the structures and vibrations, from starts that learned potentials proposed, and r²SCAN+rVV10, optB88-vdW and RPBE are single points on those structures. optB88-vdW is close kin to rev-vdW-DF2, so their agreement shows little. RPBE has no dispersion, so it binds large fragments too weakly, to the slab and to each other. A star marks what is adsorbed. Energies are electronic, with no zero-point energy unless they say so. PET-MAD ran with D3 dispersion. The slab is Ru100, with its lowest 50 atoms held, in a cell of 1.59 nm² by 27.5 Å, with a dipole correction. Its k-mesh is 2×2 shifted for structures and 3×3 shifted for energies, which are extrapolated from a Gaussian smearing of 0.2 eV. Each energy had a search for lower electronic states. rev-vdW-DF2's also tested for a magnet, and the other methods have spin only where it found one. In a bond or a structure the slab's atoms are marked (s) and the layer's (l), and z is from the slab's highest atom under the layer alone. Atoms count as bonded within 1.22 times the sum of their covalent radii plus 0.1 Å, and hollows of different stacking aren't told apart. Wavenumbers are with the slab held still, so by the reduced mass the stretch of a bond to one of its atoms is too low, by up to about half where that atom is much the lighter. The layer is held still too, so the stretch of a heavy atom's bond to one of its light atoms can be several times too low. The layer's copies are spectators, and whatever the equation names is added to them. Every structure has that same count, which stay whole on the slab but are arranged anew, and its energy is taken against the layer alone, as its own search arranged it, which needn't be the lowest way. What is added can squeeze the spectators into the rest of a small cell, which can cost more than on a wide face at this coverage. Only a metal atom that is added, bare or in a complex, may bond to spectators, and not if one of its ligands is their like. Any other bond to one counts as another species, and so as another step. Whether such a layer would form, or last at a process's temperature, isn't tested here. Each reactant and product is at its lowest found, in a cell of its own with the whole layer. But Ru(hfac)2(CO)2* was sought by landing the free molecule, so a lower form may lie behind a barrier. A path may pass through such a form, and the values still count from the given one.", "the_layer_alone_in_rev-vdW-DF2": {"copies_by_their_bonds": {"C to 1 Ru": 6}}, "search": "The learned potential PET-MAD began 18 scans and 40 guesses with the bonds half made, tried tops in 64 further arrangements of the spectators, and refined the lowest. DFT tried 3 of its lowest paths, and a lower one may exist. Moves between sites, of the spectators too, are taken to be faster than the step.", "known_errors": ["Against 15 barriers of small molecules on Ru, Rh, Ir and NiAl, derived from measurements (three are those of functionals that match molecular beams, one of them RPBE), the mean absolute error was 0.41 eV (46% of the mean size) in rev-vdW-DF2, 0.50 (55%) in r²SCAN+rVV10, 0.35 (39%) in optB88-vdW and 0.16 (18%) in RPBE. On average rev-vdW-DF2 put the 7 from the gas 0.56 eV (77%) too low, the 5 splittings on the surface 0.29 eV (31%) too low and the 3 recombinations 0.28 eV (22%) too high. In rev-vdW-DF2, 29 differences between them of over 0.2 eV (0.87 on average) were 58% off, and 86% had the right sign. So rev-vdW-DF2 missed our pass mark (0.2 eV and 25%, with differences under 50% off and 85% right in sign). RPBE met it. Trends between faces are barely tested. No measured case had a halogen, a precursor or a large ligand, or was on Mo or a silicide.", "In all 26 whole reactions that were checked against tabulated enthalpies (of metal halides, carbonyls and RuO₄), all four methods put the way from the gaseous precursor to the film too far uphill, by a mean 1.6 to 1.9 eV a molecule (47% to 57% of the mean size). Their spread doesn't show this error, and how it's shared among the steps is unknown.", "That check is of clean faces. Among spectators only two values were checked, water's binding among O on Ru and CO's barrier to burning among O on Rh (with 0.44 of a layer, against the measured 0.5), and the mean absolute error was 0.18 eV (20% of the mean size) in rev-vdW-DF2, 0.33 (37%) in r²SCAN+rVV10, 0.18 (21%) in optB88-vdW and 0.27 (30%) in RPBE. These are too few for a pass.", "A lower arrangement may exist. A fragment that is no step's reactant has seldom had such a start.", "Of 161 random states and tops on covered faces, a search twice as long from another seed found one lower by over 0.1 eV for 29 (18%), by 1.12 eV at most, and only a higher one for 25. It found one for 1 of the 2 that had none.", "In 14 random cases with no spin in the narrower cells, VASP's r²SCAN+rVV10 gave the saddles' heights over their two ends within 0.008 eV of this program's on average (1.0% of their mean size), and 0.04 eV at worst."], "outcome": "The top is a saddle that was converged on DFT's forces, with a negative curvature along its mode. DFT relaxations from its two sides gave the structures before and after it. Those could stop at 0.05 eV/Å, so either may be a shelf and no true minimum.", "top_above_the_reactants_eV": {"covered": {"rev-vdW-DF2": 0.25, "r²SCAN+rVV10": 0.14, "optB88-vdW": 0.13, "RPBE": 0.14, "range": "0.12 eV, 73% of their mean size (0.12 eV without RPBE)"}, "clean": {"rev-vdW-DF2": 0.33, "r²SCAN+rVV10": 0.48, "optB88-vdW": 0.38, "RPBE": -0.48}}, "top_above_the_free_molecule_eV": {"covered": {"rev-vdW-DF2": -2.7, "r²SCAN+rVV10": -3.72, "optB88-vdW": -2.91, "RPBE": 1.71, "range": "5.43 eV, 197% of their mean size (1.02 eV without RPBE)", "signs": "differ, but only by RPBE's"}, "clean": {"rev-vdW-DF2": -3.02, "r²SCAN+rVV10": -3.97, "optB88-vdW": -3.1, "RPBE": 0.56}}, "rise_of_the_top_from_the_clean_face_eV": {"rev-vdW-DF2": 0.32, "r²SCAN+rVV10": 0.26, "optB88-vdW": 0.19, "RPBE": 1.16, "range": "0.97 eV, 201% of their mean size (0.13 eV without RPBE)", "signs": "agree"}, "rates": {"about": "By transition-state theory, at kT/h over the highest in free energy of the top and the two sides, with no tunnelling, diffusion or count of equivalent paths. Where two fragments meet, a constant is per site, and is to be multiplied by both coverages. The adsorbate's atoms vibrate harmonically on a rigid slab, with imaginary modes and those under 50 cm⁻¹ raised to that, which understates the entropy of what is loosely bound. They leave out the layer's own vibrations and the entropy of its arrangements. The products apart have no energy here, so no rise to them is counted.", "°C": [200, 300, 400], "forward": {"rev-vdW-DF2_zero_point_change_to_the_top_eV": 0.0, "rev-vdW-DF2_prefactor_over_the_top_at_300_°C_per_s": "1.2e+13", "log10_rate_constant_per_s": {"rev-vdW-DF2": [10.4, 10.9, 11.2], "r²SCAN+rVV10": [11.5, 11.8, 12.0], "optB88-vdW": [11.7, 11.9, 12.1], "RPBE": [11.5, 11.8, 12.0], "range": [1.3, 1.0, 0.9], "range_without_RPBE": [1.3, 1.0, 0.9]}}, "from_the_gas": {"about": "Of an ideal gas that is trapped at every collision, and then either leaves or takes this step, on 15 sites a nm². It assumes a free way to where the path begins, which may be a ready hole in the layer, so the real chance may be orders of magnitude lower.", "collisions_per_site_and_s_at_10_Pa": [3400.0, 3100.0, 2800.0], "log10_chance_per_collision_if_the_way_in_is_free": {"rev-vdW-DF2": [0.0, 0.0, 0.0], "r²SCAN+rVV10": [0.0, 0.0, 0.0], "optB88-vdW": [0.0, 0.0, 0.0], "RPBE": [-26.0, -22.8, -20.5], "range": [26.0, 22.8, 20.5], "range_without_RPBE": [0.0, 0.0, 0.0]}}}, "in_rev-vdW-DF2": {"apart": {"Ru(hfac)2(CO)2*": "Ru to 2 Ru; C to 3 Ru; O to 1 Ru (×3); C to 1 Ru (×3)"}, "along_the_path": {"before": {"eV_against_the_top_on_the_structures_mesh": -0.1, "parting_Ru1–C2_Å": 2.12, "bonded": "Ru to 1 Ru; C to 2 Ru; O to 1 Ru (×3); C to 1 Ru (×3)"}, "top": {"eV_against_the_top_on_the_structures_mesh": 0.0, "parting_Ru1–C2_Å": 2.48, "bonded": "Ru to 2 Ru; C to 2 Ru; O to 1 Ru (×2); C to 1 Ru (×3)"}, "after": {"eV_against_the_top_on_the_structures_mesh": -0.68, "parting_Ru1–C2_Å": 3.74, "bonded": "Ru to 3 Ru; C to 2 Ru; O to 1 Ru (×2); C to 1 Ru (×3)"}}, "at_the_top": {"bonds_to_the_slab_Å": {"Ru1–Ru(s)": [2.95, 3.02], "C2–Ru(s)": [1.89, 2.41], "O20–Ru(s)": [2.15], "C21–Ru(s)": [2.18], "C22–Ru(s)": [2.27], "C24–Ru(s)": [2.17], "O25–Ru(s)": [2.11]}, "own_bonds_Å": {"Ru1–C2": 2.48, "C2–O3": 1.19, "Ru1–C4": 1.85, "C4–O5": 1.16, "Ru1–O6": 2.05, "O6–C7": 1.27, "C7–C8": 1.4, "C8–C10": 1.4, "Ru1–O11": 2.04, "C10–O11": 1.27, "C10–C12": 1.54, "C12–F13": 1.35, "C12–F14": 1.34, "C12–F15": 1.35, "C7–C16": 1.54, "C16–F17": 1.34, "C16–F18": 1.36, "C16–F19": 1.35, "Ru1–O20": 2.09, "O20–C21": 1.39, "C21–C22": 1.44, "C22–C24": 1.47, "Ru1–O25": 2.18, "C24–O25": 1.4, "C24–C26": 1.53, "C26–F27": 1.36, "C26–F28": 1.36, "C26–F29": 1.36, "C21–C30": 1.52, "C30–F31": 1.34, "C30–F32": 1.39, "C30–F33": 1.35}, "bader_charge_e": -1.46, "bader_charges_e": {"Ru1": 1.16, "C2": 0.66, "O3": -1.09, "C4": 0.96, "O5": -1.08, "O6": -1.06, "C7": 0.79, "C8": -0.0, "C10": 0.8, "O11": -1.04, "C12": 1.78, "F13": -0.61, "F14": -0.62, "F15": -0.62, "C16": 1.78, "F17": -0.62, "F18": -0.63, "F19": -0.62, "O20": -1.0, "C21": 0.45, "C22": -0.11, "C24": 0.41, "O25": -1.02, "C26": 1.72, "F27": -0.62, "F28": -0.64, "F29": -0.64, "C30": 1.72, "F31": -0.61, "F32": -0.63, "F33": -0.64}, "work_function_eV": {"the_layer_alone": 5.92, "with_it": 5.76}, "wavenumbers_cm-1": "82i 20 27 31 33 39 47 54 61 65 70 72 77 93 96 105 107 115 122 143 152 167 177 190 213 217 227 241 250 253 257 264 278 283 328 331 349 358 370 380 397 413 424 457 474 487 490 493 506 508 511 512 520 535 553 566 573 583 587 620 649 671 679 696 721 731 741 762 777 800 813 874 934 950 958 1021 1045 1060 1070 1083 1095 1110 1128 1145 1152 1160 1164 1206 1212 1241 1284 1397 1443 1526 1564 1705 1983 3051 3152", "to_the_nearest_spectators_Å": ["F32–C(l) 2.94", "F32–C(l) 3.00", "F19–O(l) 3.04"], "structure_Å": "Ru1 0.00 0.00 2.58; C2 -0.15 2.27 1.60; O3 0.16 3.17 2.31; C4 -1.39 0.93 3.37; O5 -2.28 1.43 3.91; O6 1.63 1.11 3.13; C7 2.24 0.96 4.24; C8 1.89 0.15 5.32; H9 2.49 0.22 6.23; C10 0.88 -0.81 5.27; O11 0.13 -1.12 4.29; C12 0.57 -1.63 6.54; F13 -0.48 -1.05 7.18; F14 0.23 -2.89 6.24; F15 1.62 -1.65 7.39; C16 3.52 1.81 4.30; F17 4.07 1.83 5.52; F18 4.44 1.28 3.44; F19 3.28 3.08 3.92; O20 -1.37 -1.45 1.96; C21 -1.01 -2.79 2.03; C22 0.31 -3.36 2.04; H23 0.36 -4.35 2.50; C24 1.61 -2.69 1.92; O25 1.57 -1.29 1.80; C26 2.66 -3.16 2.92; F27 2.38 -2.82 4.20; F28 3.90 -2.65 2.66; F29 2.77 -4.52 2.91; C30 -2.05 -3.51 2.88; F31 -2.06 -3.08 4.14; F32 -3.32 -3.29 2.39; F33 -1.86 -4.85 2.90; Ru(s) 0.82 -0.99 -0.15; Ru(s) -0.62 1.33 0.02; Ru(s) 0.77 3.69 -0.12; Ru(s) -1.95 -1.04 -0.07; Ru(s) -0.64 -3.43 -0.02; Ru(s) 2.08 -3.35 -0.10; C(l) -6.20 -3.01 1.84; C(l) -4.64 -5.93 1.86; O(l) 6.02 4.02 3.01"}}, "notes": ["Where a top lies below the reactants or the products, the barrier is only the rise to the higher of those.", "In RPBE the reactant lies above the free molecule at this structure, so barriers and rates from that state mean little there."], "doubts": ["The barrier to getting through the layer from the gas has no estimate here, and may be what limits this step."], "run_times": ["a search for a fragment's layers with the learned potential PET-MAD (162 atoms): 6,387 s on 16 vCPUs (Intel Xeon).", "anneals by molecular dynamics, and relaxations with a learned potential, and not DFT (112 atoms): 91 s on one shared H100.", "relaxations with a learned potential, and not DFT (112 atoms): 1 s on one shared H100.", "rev-vdW-DF2 relaxation of a slab in our DFT code, 4 runs (112 atoms): 231 to 380 s each on 16 vCPUs (AMD EPYC, Intel Xeon).", "rev-vdW-DF2 single point on a slab in our DFT code, with a search for lower electronic states, 3 runs (112 atoms): 101 to 1,570 s each on 16 vCPUs (AMD EPYC, Intel Xeon).", "a search for a fragment's poses with the learned potential PET-MAD (133 atoms): 2,227 s on 16 vCPUs (AMD EPYC).", "a search for a step's saddles with the learned potential PET-MAD, 2 runs (133 to 145 atoms): 1,889 to 2,913 s each on 16 vCPUs (AMD EPYC, Intel Xeon).", "a search for a fragment's poses among spectators with the learned potential PET-MAD (145 atoms): 1,934 s on 16 vCPUs (AMD EPYC).", "rev-vdW-DF2 search for a saddle and its ends in our DFT code, with the learned potential PET-MAD choosing the steps (145 atoms): 2,205 s on 16 vCPUs (AMD EPYC).", "r²SCAN+rVV10 single point on a slab in our DFT code, with a search for lower electronic states, 2 runs (112 to 145 atoms): 547 to 564 s each on 16 vCPUs (AMD EPYC, Intel Xeon).", "optB88-vdW single point on a slab in our DFT code, with a search for lower electronic states, 2 runs (112 to 145 atoms): 188 to 541 s each on 16 vCPUs (Intel Xeon).", "RPBE single point on a slab in our DFT code, with a search for lower electronic states, 2 runs (112 to 145 atoms): 74 to 262 s each on 16 vCPUs (AMD EPYC, Intel Xeon).", "a run of our DFT code that needed more memory (145 atoms): 326 s on 16 vCPUs (AMD EPYC).", "rev-vdW-DF2 single point on a slab in our DFT code, with a search for lower electronic states (145 atoms): 453 s on 32 vCPUs (AMD EPYC).", "rev-vdW-DF2 force constants of an adsorbate by finite differences in our DFT code, 6 runs (145 atoms): 1,308 to 4,016 s each on 16 vCPUs (AMD EPYC, Intel Xeon)."]}